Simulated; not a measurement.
{"formula": "Nb2SnC", "space_group": "P6_3/mmc", "property": "formation and cohesive energy", "units": {"formation energy": "eV per atom", "cohesive energy": "eV per atom"}, "notes": ["These energies are for 0 K, without zero-point motion, and without spin–orbit coupling unless their method names it.", "The starting structure is a calculated one from the Materials Project, with 8 atoms in the primitive cell.", "A method without structure_from relaxed the crystal itself. Its time sums all of its runs on this crystal, with any search of magnetic orders. A method with structure_from starts from that ground state, whose runs its time leaves out, and so does one with relaxed_again_from, which then relaxes the crystal by its own method. Runs on elements and free atoms, which many crystals share, are mostly left out too. Machines differ, so like runs' times can differ severalfold. K-points are counted before symmetry."], "notes_on_several_methods": [{"methods": ["r²SCAN", "r²SCAN+D3", "r²SCAN+D4", "r²SCAN, corrected for spin–orbit coupling"], "note": "r²SCAN puts grey tin, the reference for Sn, too far below white tin, so a metal's formation energy can be about 0.1 eV too high for each Sn atom."}], "calculated": {"the local density approximation": [{"method": "LDA", "program": "our DFT code", "notes": ["Its PAW files were made for PBE, and in tests two programs' LDA formation energies typically differed by 0.01 eV per atom, and by 0.02 in oxides."], "values": {"formation energy": -0.528}, "vCPU_hours": 0.049, "longest_run": "Our DFT code, LDA relaxation (8 atoms, 900 k-points, 4 steps): 8 s on 4 vCPUs (AMD EPYC)"}], "GGAs": [{"method": "BLYP", "program": "our DFT code", "values": {"formation energy": -0.303}, "vCPU_hours": 0.061, "longest_run": "Our DFT code, BLYP relaxation (8 atoms, 900 k-points, 5 steps): 14 s on 4 vCPUs (Intel Xeon)"}, {"method": "PBE", "program": "our DFT code", "values": {"formation energy": -0.45}, "vCPU_hours": 0.052, "longest_run": "Our DFT code, PBE relaxation (8 atoms, 432 k-points, 5 steps): 10 s on 4 vCPUs (Intel Xeon)"}, {"method": "PBEsol", "program": "our DFT code", "values": {"formation energy": -0.523}, "vCPU_hours": 0.049, "longest_run": "Our DFT code, PBEsol relaxation (8 atoms, 900 k-points, 4 steps): 8 s on 4 vCPUs (AMD EPYC)"}, {"method": "revPBE", "program": "our DFT code", "values": {"formation energy": -0.423}, "vCPU_hours": 0.063, "longest_run": "Our DFT code, revPBE relaxation (8 atoms, 900 k-points, 4 steps): 12 s on 4 vCPUs (Intel Xeon)"}, {"method": "RPBE", "program": "our DFT code", "values": {"formation energy": -0.413}, "vCPU_hours": 0.05, "longest_run": "Our DFT code, RPBE relaxation (8 atoms, 432 k-points, 5 steps): 10 s on 4 vCPUs (Intel Xeon)"}], "GGAs with dispersion forces": [{"method": "BEEF-vdW", "program": "VASP 6.6.1", "values": {"formation energy": -0.41}}, {"method": "optB86b-vdW", "program": "VASP 6.6.1", "values": {"formation energy": -0.496}}, {"method": "optB88-vdW", "program": "VASP 6.6.1", "values": {"formation energy": -0.453}}, {"method": "PBE+D3", "program": "our DFT code", "values": {"formation energy": -0.487}, "vCPU_hours": 0.05, "longest_run": "Our DFT code, PBE+D3 relaxation (8 atoms, 900 k-points, 4 steps): 8 s on 4 vCPUs (AMD EPYC)"}, {"method": "rev-vdW-DF2", "program": "VASP 6.6.1", "values": {"formation energy": -0.489}}, {"method": "revPBE+D3", "program": "our DFT code", "values": {"formation energy": -0.497}, "vCPU_hours": 0.056, "longest_run": "Our DFT code, revPBE+D3 relaxation (8 atoms, 432 k-points, 6 steps): 11 s on 4 vCPUs (Intel Xeon)"}, {"method": "rVV10", "program": "VASP 6.6.1", "values": {"formation energy": -0.365}}, {"method": "vdW-DF-cx", "program": "VASP 6.6.1", "values": {"formation energy": -0.522}}, {"method": "vdW-DF2", "program": "VASP 6.6.1", "values": {"formation energy": -0.233}}, {"method": "vdW-DF3-opt2", "program": "VASP 6.6.1", "values": {"formation energy": -0.491}}], "meta-GGAs": [{"method": "LAK", "program": "VASP 6.6.1", "values": {"formation energy": -0.391}}, {"method": "MS2", "program": "VASP 6.6.1", "values": {"formation energy": -0.494}}, {"method": "OFR2", "program": "VASP 6.6.1", "notes": ["In our tests this functional took one or more elements, which it isn't run on, to energies that seem too low by over 0.1 eV per atom. A compound could do the same."], "values": {"formation energy": -0.507}}, {"method": "r²SCAN", "program": "our DFT code", "values": {"formation energy": -0.486, "cohesive energy": 6.42}, "vCPU_hours": 0.13, "longest_run": "Our DFT code, r²SCAN relaxation (8 atoms, 900 k-points, 4 steps): 22 s on 4 vCPUs (Intel Xeon Platinum 8488C)"}, {"method": "r²SCAN", "program": "VASP 6.6.1", "values": {"formation energy": -0.485, "cohesive energy": 6.4}}, {"method": "r²SCAN+D3", "program": "our DFT code", "values": {"formation energy": -0.506}, "vCPU_hours": 0.11, "longest_run": "Our DFT code, r²SCAN+D3 relaxation (8 atoms, 900 k-points, 4 steps): 12 s on 16 vCPUs (AMD EPYC)"}, {"method": "r²SCAN+D4", "program": "our DFT code", "values": {"formation energy": -0.513}, "vCPU_hours": 0.086, "longest_run": "Our DFT code, r²SCAN+D4 relaxation (8 atoms, 432 k-points, 5 steps): 9 s on 4 vCPUs (AMD EPYC)"}, {"method": "r²SCAN+rVV10", "program": "our DFT code", "values": {"formation energy": -0.52, "cohesive energy": 6.7}, "vCPU_hours": 0.16, "longest_run": "Our DFT code, r²SCAN+rVV10 relaxation (8 atoms, 432 k-points, 6 steps): 12 s on 16 vCPUs (AMD EPYC)"}, {"method": "SCAN", "program": "VASP 6.6.1", "values": {"formation energy": -0.498}}, {"method": "r²SCAN+rVV10, corrected for spin–orbit coupling", "program": "our DFT code", "structure_from": "r²SCAN+rVV10", "spin_orbit_shift_from": {"formation energy": "r²SCAN+rVV10+SOC in our DFT code"}, "values": {"formation energy": -0.521}, "vCPU_hours": 0.062, "longest_run": "Our DFT code, r²SCAN+rVV10+SOC single point with density of states (8 atoms, 243 k-points, 1,944-point k-mesh for the density of states): 14 s on 16 vCPUs (AMD EPYC)"}, {"method": "r²SCAN, corrected for spin–orbit coupling", "program": "our DFT code", "structure_from": "r²SCAN", "spin_orbit_shift_from": {"formation energy": "r²SCAN+SOC in our DFT code"}, "values": {"formation energy": -0.487}, "vCPU_hours": 0.031, "longest_run": "Our DFT code, r²SCAN+SOC single point with density of states (8 atoms, 243 k-points, 1,944-point k-mesh for the density of states): 28 s on 4 vCPUs (AMD EPYC 9R45)"}], "hybrid functionals": [{"method": "B3LYP", "program": "our DFT code", "values": {"formation energy": -0.397}, "vCPU_hours": 1.3, "longest_run": "Our DFT code, B3LYP relaxation (8 atoms, 128 k-points, 5 steps): 95 s on 16 vCPUs (AMD EPYC)"}, {"method": "HSE06", "program": "our DFT code", "values": {"formation energy": -0.543}, "vCPU_hours": 1.3, "longest_run": "Our DFT code, HSE06 single point (8 atoms, 128 k-points, spin-polarised): 93 s on 16 vCPUs (AMD EPYC)"}, {"method": "HSE06+D3", "program": "our DFT code", "values": {"formation energy": -0.602}, "vCPU_hours": 1.2, "longest_run": "Our DFT code, HSE06+D3 relaxation (8 atoms, 128 k-points, 6 steps): 1.9 min on 16 vCPUs (AMD EPYC)"}, {"method": "HSEsol", "program": "our DFT code", "values": {"formation energy": -0.588}, "vCPU_hours": 2.2, "longest_run": "Our DFT code, HSEsol relaxation (8 atoms, 128 k-points, 6 steps): 2.5 min on 16 vCPUs (Intel Xeon)"}, {"method": "PBE0", "program": "our DFT code", "values": {"formation energy": -0.552}, "vCPU_hours": 1.6, "longest_run": "Our DFT code, PBE0 relaxation (8 atoms, 128 k-points, 6 steps): 2.4 min on 16 vCPUs (Intel Xeon)"}, {"method": "r²SCAN0", "program": "our DFT code", "values": {"formation energy": -0.556}, "vCPU_hours": 1.4, "longest_run": "Our DFT code, r²SCAN0 relaxation (8 atoms, 128 k-points, 6 steps): 1.9 min on 16 vCPUs (AMD EPYC)"}, {"method": "r²SCANh", "program": "our DFT code", "values": {"formation energy": -0.515}, "vCPU_hours": 1.3, "longest_run": "Our DFT code, r²SCANh relaxation (8 atoms, 128 k-points, 6 steps): 2.4 min on 16 vCPUs (Intel Xeon)"}, {"method": "HSE06, corrected for spin–orbit coupling", "program": "our DFT code", "structure_from": "HSE06", "spin_orbit_shift_from": {"formation energy": "r²SCAN+SOC in our DFT code"}, "values": {"formation energy": -0.544}, "vCPU_hours": 0.049, "longest_run": "Our DFT code, r²SCAN+SOC single point with density of states (8 atoms, 243 k-points, 1,944-point k-mesh for the density of states): 11 s on 16 vCPUs (AMD EPYC)"}]}, "without_a_value": [{"methods": ["AM05 in VASP"], "why": "It ran, and gave no value of this that we count. Its report says: Elemental C couldn't be calculated in AM05, so there is no formation energy."}, {"methods": ["revTPSS in VASP"], "why": "Our set-up doesn't run it."}]}